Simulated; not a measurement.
{"formula": "Cs2TlMoCl6", "space_group": "Fm-3m", "property": "refractive index and optical absorption", "method": {"name": "r²SCAN+U+rVV10 by independent particles, moved to HSE06's gap, without excitons, local fields, phonons or spin–orbit coupling", "program": "dft", "known_error": "We have no test on magnets, and in our tests on 54 other crystals with direct gaps over 1.2 eV, it missed the refractive index measured below the gap by 3% on average."}, "notes": ["Spin–orbit coupling, which is left out, may change the gap and this spectrum.", "The onsets share the error of HSE06's gap. In our one test on a magnet of a 4d or 5d metal HSE06's gap was about 2 eV wider than the measured one, and in 44 magnetic insulators of 3d metals it missed by 0.7 eV on average.", "The remaining notes are on the crystal's structure and ground state.", "r²SCAN+U+rVV10 can choose the wrong magnetic order, or give one to a crystal that really has none."], "caution": "Some of these results are doubtful; see the notes after them.", "structure": {"cell": {"a": 10.876}, "sites": [["Cs", "8c", 0.25, 0.25, 0.25], ["Tl", "4a", 0, 0, 0], ["Mo", "4b", 0.5, 0.5, 0.5], ["Cl", "24e", 0.2735, 0, 0]], "relaxed_in": "r²SCAN+U+rVV10 (U = 2.7 eV on Mo)", "starting_structure": "a calculated one from the Alexandria database"}, "values": {"refractive_index_at_long_wavelengths": 1.9, "electronic_permittivity": 3.61, "refractive_index_at_589_nm": 1.98, "abbe_number": 15, "onset_of_direct_absorption_at_1_per_μm_eV": 3.71, "onset_above_band_gap_eV": 0.03, "onset_of_direct_absorption_at_10_per_μm_eV": 3.81, "direct_absorption_at_589_nm_per_μm": 0, "efficiency_of_an_ideal_solar_cell_0.5_μm_thick_by_direct_absorption_percent": 0.5}, "ground_state": {"method": "r²SCAN+U+rVV10", "program": "dft", "energy_above_hull_meV_per_atom": 9, "magnetic_order": "antiferromagnetic"}, "notes_on_the_results": {"notes": ["Every transition is moved up by 0.03 eV, which makes the least direct gap 3.71 eV, as in HSE06. The band gap in HSE06 is 3.68 eV, and without phonons nothing is absorbed between the two.", "The transition across r²SCAN+U+rVV10's least direct gap is allowed: its Kane energy 2|p|²/m is 6.30 eV, as a mean over polarisations. That is summed over the 2 transitions within about 0.03 eV of the lowest.", "The polarisations' onsets lie close together: their spread, from where one reaches 1 per μm to where all do, is 0.04 eV.", "Up to 11 eV, the mean ε₂, smoothed by 0.1 eV, has 5 peaks, of which the lowest in energy and the most prominent are 4.3 at 4.1 eV, 3.3 at 5.2 eV, 3.7 at 6.4 eV and 3.0 at 9.1 eV.", "In a magnet one shift for all transitions is crude, and those within an ion's own shell, which colour many such crystals, are missing. Its magnetic order, with its orbitals, has less symmetry than the given structure, and so adds to any difference between polarisations. Domains, or warmth, would average that part out. With Tl, spin–orbit coupling could lower the edge by anything from almost nothing to about 1.2 eV, and no value from this spectrum is corrected for that.", "The order of its spins splits polarisations that the given structure makes alike, so the spread of the onsets is unsure, and the birefringence may owe something to that order.", "The remaining notes are on the crystal's structure and ground state.", "The gap in r²SCAN+U+rVV10 may be too narrow, but a U on Mo or W can also open a gap in a crystal that is really a metal."]}, "run_times": {"this_property": ["HSE06 single point with band energies (20 atoms, 16 k-points, bands at 2 k-points, spin-polarised): 32 s on 16 vCPUs (AMD EPYC).", "PBEsol+U single point (20 atoms, 4 k-points, spin-polarised): 12 s on 4 vCPUs (Intel Xeon).", "HSE06 single point (20 atoms, 16 k-points, spin-polarised): 49 s on 16 vCPUs (Intel Xeon).", "r²SCAN+U+rVV10 single point with independent-particle optics (20 atoms, 64 k-points, 208 bands, k·p interpolation between the k-points, spin-polarised): 67 s on 16 vCPUs (Intel Xeon).", "r²SCAN+U+rVV10 single point with independent-particle optics (20 atoms, 64 k-points, 1 k-point for the optics, 63 empty bands, spin-polarised): 40 s on 16 vCPUs (Intel Xeon).", "Together these used 51 vCPU-minutes."]}}